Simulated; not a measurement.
{"property": "core-level binding energies and their shifts (XPS)", "surface": "amorphous Si₂N₂O with 1.7 NH₂, 3.4 OH and 3.4 NH per nm²", "species": "The face's own top atoms, with nothing added.", "structure_from": "r²SCAN+rVV10 in our DFT code relaxed it.", "slab": "The slab was cut from a glass that learned NEP potentials quenched from the melt, and that r²SCAN+rVV10 relaxed to zero stress. Its lower part is held, and the cut bonds there are capped with H. The learned PET-MAD-S 1.6 annealed both the glass and the slab's top, and r²SCAN+rVV10 then chose among several forms. Here its cell has 38 N, 18 O, 35 Si and 24 H in all, on 1.18 nm². This is one patch of 1.2 nm² of one glass, whose sites differ from each other and from other patches'. Its top has tetrahedra that share an edge, which may be unusually reactive. The clean face is metastable, as a rearranged form of a slab of 115 atoms lies about 2.6 eV lower in r²SCAN+rVV10.", "definition": "A binding energy is the energy that takes one electron out of that atom's core shell, with the other electrons relaxed and the nuclei held, as in the main line of an X-ray photoelectron spectrum (XPS). It counts from the clean face's vacuum level, with the substrate's own lines held where they are on the clean face, as spectra are aligned in practice. A measured spectrum counts from the sample's Fermi level, and so lies several eV lower, so it's the distances between the lines here, the substrate's included, that compare with one. A shift is this line less the other, so that a positive one is a higher binding energy. Its initial-state part is the change in the depth of the shell's Kohn–Sham level without a hole, and its final-state part is the rest, which is negative where the hole is better screened. Satellites, multiplets and vibrations are left out.", "method": "Plane-wave PAW DFT in VASP 6.6.1, in r²SCAN, HSE06 and PBEsol, all on that one structure, with a cutoff of 450 eV, real-space projectors, Gaussian smearing of 0.05 eV, the Γ point, and the Coulomb kernel cut off across the vacuum. The PAW files are N_GW, O, Si_GW and H. Each energy is the difference of two self-consistent total energies, with and without the hole (ΔSCF). The hole is spherical and has no spin, and the rest of the core is frozen. The runs have no spin. The electron leaves the slab. Our own classical correction turns the thin slab, with a hole in every cell, into a thick solid with one hole. It treats the hole as a charge in a layered dielectric (after Komsa and Pasquarello, Phys. Rev. Lett. 110, 095505, 2013), whose permittivity is the slab's own answer to a field in r²SCAN. With a hole the bands' fillings are held, with few or no empty bands, so VASP's warnings of too few bands and of their order are expected. The energy is minimised until a step gains under 3 meV, or for at most 16 steps (twice, if those still gain over 30), in PBEsol from the ground state's orbitals, and then in each other functional from the last one's. That aims at the state which grows out of the ground state, though where the hole pulls an empty level down, electrons can drift into it. Charges are Bader's, from critic2, and count the hole's own. They're only a rough guide to a shift, since a hole makes its atom's basin swell, and the border between two atoms of one element moves easily. A bond here is a distance within about 0.4 Å of the sum of two covalent radii.", "scale": "The calculation gives only differences, so each functional is made to match one measured line of each element, which no shift depends on: O 1s at 539.9 eV in H2O gas (as given by Ozaki et al., 2016); N 1s at 405.52 eV in NH3 gas (as given by Jana and Herbert, 2023); Si 2p3/2 at 107.1 eV in SiH4 gas (our estimate from the 107.3 eV that Ozaki et al., 2016 give for Si 2p, which we take for the doublet's centre).", "known_errors": "Our lab check was on OH, water and small molecules on oxides, half of them on TiO₂. r²SCAN missed 14 measured shifts between two lines of one element in one sample by 0.30 eV on average, or 11% of their mean size (HSE06 by 0.31 eV and PBEsol by 0.29 eV), and by 1.1 at most, and had the right sign in 14 of the 14 of 0.2 eV or more. It missed 4 distances between lines of unlike elements by 0.34 eV on average, or 0.16% (HSE06 by 0.26 eV and PBEsol by 0.53 eV), and by 0.5 at most. That met our own marks. It had no case like this one, with such a species on this sort of substrate, so these values' errors may be larger. On the molecules by which we chose the PAW files, r²SCAN's shifts differed on average from those of all-electron PySCF, whose whole core relaxes, by 0.03 eV for O (2%; 8 molecules; 0.05 eV in the final-state part alone), 0.04 eV for N (1%; 8 molecules; 0.02 eV in the final-state part alone) and 0.18 eV for Si (7%; 6 molecules; 0.11 eV in the final-state part alone). In tests on a few insulators and semiconductors, a line moved by 0.03 eV on average and 0.16 at most with the holes twice as far apart, at the same coverage (21 holes, in PBEsol); by 0.03 eV on average and 0.10 at most with a thicker slab (9 holes, in PBEsol); by 0.01 eV on average and 0.08 at most with a finer k-mesh (15 holes, in PBEsol); by 0.03 eV on average and 0.13 at most with a cutoff of 600 eV and exact projectors (9 holes, in r²SCAN). Between our thin slabs of one compound, the distance of the substrate's own lines from each other varies by up to about 0.4 eV (0.7 in SrTiO₃). A line also depends on its structure: bonds 0.02 Å shorter moved one molecule's Hf 4f by 0.22 eV.", "substrate": {"about": "Its own lines are of a hole on one atom near the clean slab's middle, which is only 5 Å under its outermost atoms, moved by their initial-state shifts to the mean of that element's atoms there.", "binding_energy_eV": {"Si 2p3/2": {"r²SCAN": 106.66, "HSE06": 106.7, "PBEsol": 106.46}, "N 1s": {"r²SCAN": 402.2, "HSE06": 402.26, "PBEsol": 402.29}, "O 1s": {"r²SCAN": 536.35, "HSE06": 536.32, "PBEsol": 536.35}}, "standard_deviation_of_those_atoms'_levels_in_r²SCAN_eV": {"Si": 0.25, "N": 0.28, "O": 0.31}, "electronic_permittivity_in_the_slab's_middle_in_r²SCAN": 3.4}, "lines": [{"line": "O 1s", "atom": "O1", "which_is": "O bonded to H and Si", "atoms_like_it_with_itself": 3, "bond_lengths_ang": {"H": [0.96], "Si": [1.64]}, "height_over_the_clean_face's_outermost_heavy_atom_ang": -1.0, "binding_energy_eV": {"r²SCAN": 537.09, "HSE06": 537.06, "PBEsol": 537.03}, "shifts": [{"from": "the substrate's own line", "eV": {"r²SCAN": 0.74, "HSE06": 0.75, "PBEsol": 0.68}, "initial-state_part_in_r²SCAN_eV": -0.11, "final-state_part_in_r²SCAN_eV": 0.85}], "in_r²SCAN": {"bader_charge_without_and_with_the_hole_e": [-1.46, null], "range_of_the_like_atoms'_initial-state_shifts_from_this_one_eV": [-0.15, 0.1], "correction_for_the_hole's_images_already_included_eV": 2.58}}, {"line": "O 1s", "atom": "O2", "which_is": "O bonded to H and Si", "atoms_like_it_with_itself": 1, "bond_lengths_ang": {"H": [0.96], "Si": [1.62]}, "height_over_the_clean_face's_outermost_heavy_atom_ang": -0.4, "binding_energy_eV": {"r²SCAN": 537.96, "HSE06": 537.95, "PBEsol": 537.92}, "shifts": [{"from": "the substrate's own line", "eV": {"r²SCAN": 1.61, "HSE06": 1.63, "PBEsol": 1.57}, "initial-state_part_in_r²SCAN_eV": 0.43, "final-state_part_in_r²SCAN_eV": 1.18}], "in_r²SCAN": {"bader_charge_without_and_with_the_hole_e": [-1.46, -0.85], "correction_for_the_hole's_images_already_included_eV": 2.66}}, {"line": "N 1s", "atom": "N3", "which_is": "N bonded to H and 2 Si", "atoms_like_it_with_itself": 3, "bond_lengths_ang": {"H": [1.01], "Si": [1.72, 1.73]}, "height_over_the_clean_face's_outermost_heavy_atom_ang": -1.9, "binding_energy_eV": {"r²SCAN": 402.54, "HSE06": 402.57, "PBEsol": 402.59}, "shifts": [{"from": "the substrate's own line", "eV": {"r²SCAN": 0.34, "HSE06": 0.31, "PBEsol": 0.29}, "initial-state_part_in_r²SCAN_eV": -0.02, "final-state_part_in_r²SCAN_eV": 0.36}], "in_r²SCAN": {"bader_charge_without_and_with_the_hole_e": [-2.01, -1.59], "range_of_the_like_atoms'_initial-state_shifts_from_this_one_eV": [-0.35, 0.11], "correction_for_the_hole's_images_already_included_eV": 2.49}}, {"line": "N 1s", "atom": "N4", "which_is": "N bonded to H and 2 Si", "atoms_like_it_with_itself": 1, "bond_lengths_ang": {"H": [1.01], "Si": [1.71, 1.72]}, "height_over_the_clean_face's_outermost_heavy_atom_ang": -1.5, "binding_energy_eV": {"r²SCAN": 403.23, "HSE06": 403.28, "PBEsol": 403.24}, "shifts": [{"from": "the substrate's own line", "eV": {"r²SCAN": 1.03, "HSE06": 1.02, "PBEsol": 0.95}, "initial-state_part_in_r²SCAN_eV": 0.53, "final-state_part_in_r²SCAN_eV": 0.5}], "in_r²SCAN": {"bader_charge_without_and_with_the_hole_e": [-1.96, -1.52], "correction_for_the_hole's_images_already_included_eV": 2.52}}, {"line": "Si 2p3/2", "atom": "Si5", "which_is": "Si bonded to O and 3 N", "atoms_like_it_with_itself": 3, "bond_lengths_ang": {"O": [1.68], "N": [1.69, 1.7, 1.74]}, "height_over_the_clean_face's_outermost_heavy_atom_ang": -3.4, "binding_energy_eV": {"r²SCAN": 106.54, "HSE06": 106.59, "PBEsol": 106.36}, "shifts": [{"from": "the substrate's own line", "eV": {"r²SCAN": -0.12, "HSE06": -0.12, "PBEsol": -0.1}, "initial-state_part_in_r²SCAN_eV": -0.11, "final-state_part_in_r²SCAN_eV": -0.01}], "in_r²SCAN": {"bader_charge_without_and_with_the_hole_e": [3.13, 3.17], "range_of_the_like_atoms'_initial-state_shifts_from_this_one_eV": [-0.1, 0.03], "correction_for_the_hole's_images_already_included_eV": 2.39}}, {"line": "Si 2p3/2", "atom": "Si6", "which_is": "Si bonded to O and 3 N", "atoms_like_it_with_itself": 1, "bond_lengths_ang": {"O": [1.63], "N": [1.7, 1.77, 1.77]}, "height_over_the_clean_face's_outermost_heavy_atom_ang": -2.1, "binding_energy_eV": {"r²SCAN": 107.15, "HSE06": 107.19, "PBEsol": 106.94}, "shifts": [{"from": "the substrate's own line", "eV": {"r²SCAN": 0.49, "HSE06": 0.49, "PBEsol": 0.48}, "initial-state_part_in_r²SCAN_eV": 0.37, "final-state_part_in_r²SCAN_eV": 0.12}], "in_r²SCAN": {"bader_charge_without_and_with_the_hole_e": [3.12, 3.12], "correction_for_the_hole's_images_already_included_eV": 2.5}}, {"line": "N 1s", "atom": "N7", "which_is": "N bonded to 2 H and Si", "atoms_like_it_with_itself": 2, "bond_lengths_ang": {"H": [1.01, 1.01], "Si": [1.71]}, "height_over_the_clean_face's_outermost_heavy_atom_ang": 0.0, "binding_energy_eV": {"r²SCAN": 403.89, "HSE06": 403.89, "PBEsol": 403.88}, "shifts": [{"from": "the substrate's own line", "eV": {"r²SCAN": 1.7, "HSE06": 1.63, "PBEsol": 1.59}, "initial-state_part_in_r²SCAN_eV": 0.51, "final-state_part_in_r²SCAN_eV": 1.19}], "in_r²SCAN": {"bader_charge_without_and_with_the_hole_e": [-1.65, -1.43], "range_of_the_like_atoms'_initial-state_shifts_from_this_one_eV": [0.0, 0.15], "correction_for_the_hole's_images_already_included_eV": 2.77}}, {"line": "Si 2p3/2", "atom": "Si8", "which_is": "Si bonded to 4 N", "atoms_like_it_with_itself": 1, "bond_lengths_ang": {"N": [1.71, 1.72, 1.74, 1.78]}, "height_over_the_clean_face's_outermost_heavy_atom_ang": -2.6, "binding_energy_eV": {"r²SCAN": 106.6, "HSE06": 106.66, "PBEsol": 106.44}, "shifts": [{"from": "the substrate's own line", "eV": {"r²SCAN": -0.06, "HSE06": -0.04, "PBEsol": -0.02}, "initial-state_part_in_r²SCAN_eV": 0.01, "final-state_part_in_r²SCAN_eV": -0.07}], "in_r²SCAN": {"bader_charge_without_and_with_the_hole_e": [3.07, 3.02], "correction_for_the_hole's_images_already_included_eV": 2.45}}, {"line": "Si 2p3/2", "atom": "Si9", "which_is": "Si bonded to 4 N", "atoms_like_it_with_itself": 1, "bond_lengths_ang": {"N": [1.72, 1.75, 1.77, 1.84]}, "height_over_the_clean_face's_outermost_heavy_atom_ang": -3.4, "binding_energy_eV": {"r²SCAN": 106.84, "HSE06": 106.92, "PBEsol": 106.67}, "shifts": [{"from": "the substrate's own line", "eV": {"r²SCAN": 0.18, "HSE06": 0.22, "PBEsol": 0.21}, "initial-state_part_in_r²SCAN_eV": 0.39, "final-state_part_in_r²SCAN_eV": -0.21}], "in_r²SCAN": {"bader_charge_without_and_with_the_hole_e": [3.07, 2.95], "correction_for_the_hole's_images_already_included_eV": 2.4}}, {"line": "Si 2p3/2", "atom": "Si10", "which_is": "Si bonded to 3 O and N", "atoms_like_it_with_itself": 1, "bond_lengths_ang": {"O": [1.62, 1.63, 1.64], "N": [1.72]}, "height_over_the_clean_face's_outermost_heavy_atom_ang": -1.8, "binding_energy_eV": {"r²SCAN": 107.29, "HSE06": 107.33, "PBEsol": 107.08}, "shifts": [{"from": "the substrate's own line", "eV": {"r²SCAN": 0.63, "HSE06": 0.63, "PBEsol": 0.62}, "initial-state_part_in_r²SCAN_eV": 0.18, "final-state_part_in_r²SCAN_eV": 0.45}], "in_r²SCAN": {"bader_charge_without_and_with_the_hole_e": [3.18, 3.36], "correction_for_the_hole's_images_already_included_eV": 2.51}}, {"line": "N 1s", "atom": "N11", "which_is": "N bonded to 3 Si", "atoms_like_it_with_itself": 6, "bond_lengths_ang": {"Si": [1.69, 1.76, 1.77]}, "height_over_the_clean_face's_outermost_heavy_atom_ang": -2.8, "binding_energy_eV": {"r²SCAN": 402.23, "HSE06": 402.28, "PBEsol": 402.32}, "shifts": [{"from": "the substrate's own line", "eV": {"r²SCAN": 0.03, "HSE06": 0.02, "PBEsol": 0.03}, "initial-state_part_in_r²SCAN_eV": 0.02, "final-state_part_in_r²SCAN_eV": 0.01}], "in_r²SCAN": {"bader_charge_without_and_with_the_hole_e": [-2.3, -1.71], "range_of_the_like_atoms'_initial-state_shifts_from_this_one_eV": [-0.23, 0.28], "correction_for_the_hole's_images_already_included_eV": 2.43}}, {"line": "O 1s", "atom": "O12", "which_is": "O bonded to 2 Si", "atoms_like_it_with_itself": 5, "bond_lengths_ang": {"Si": [1.64, 1.66]}, "height_over_the_clean_face's_outermost_heavy_atom_ang": -2.8, "binding_energy_eV": {"r²SCAN": 536.64, "HSE06": 536.62, "PBEsol": 536.64}, "shifts": [{"from": "the substrate's own line", "eV": {"r²SCAN": 0.29, "HSE06": 0.3, "PBEsol": 0.3}, "initial-state_part_in_r²SCAN_eV": 0.04, "final-state_part_in_r²SCAN_eV": 0.25}], "in_r²SCAN": {"bader_charge_without_and_with_the_hole_e": [-1.64, -0.93], "range_of_the_like_atoms'_initial-state_shifts_from_this_one_eV": [-0.12, 0.25], "correction_for_the_hole's_images_already_included_eV": 2.43}}], "agreement_of_the_functionals": {"shifts_whose_sign_they_agree_on": 10, "shifts_whose_sign_they_disagree_on": 0, "other_shifts_within_0.1_eV_of_zero_in_one_or_more": 2, "their_mean_span": "0.04 eV, or 7% of the shifts' mean size"}, "structure": {"about": "In Å, with z along the outward normal. The atoms with lines are numbered, and the slab's nearest atoms follow.", "cell_ang": [[10.922, 0.0, 0.0], [0.068, 10.791, 0.0], [0.0, 0.0, 22.0]], "atoms": ["O1 0.00 0.00 0.00", "O2 -7.70 3.21 0.64", "N3 4.19 -3.96 -0.87", "N4 -5.26 2.93 -0.50", "Si5 -3.36 0.44 -2.36", "Si6 0.37 -3.48 -1.03", "N7 -1.04 -6.35 1.04", "Si8 -4.03 3.39 -1.60", "Si9 3.40 -3.46 -2.31", "Si10 -6.95 3.13 -0.79", "N11 -0.47 -2.08 -1.72", "O12 -7.29 4.40 -1.76", "H 0.40 -0.74 0.47", "H -8.65 3.11 0.63", "H -5.06 2.21 0.19", "H 3.91 -4.85 -0.48", "H -1.43 -5.69 1.70", "H -1.09 -7.29 1.42", "O -7.54 1.93 -1.72", "O -0.61 -4.77 -1.09", "Si -0.89 -0.43 -1.30", "Si -6.44 4.67 -3.15", "O -2.95 -0.16 -3.88", "Si 0.66 -2.12 -2.99", "N -2.57 -0.32 -1.07", "N -5.03 0.15 -2.30", "N 0.96 -3.27 0.55", "Si -1.34 -6.16 -0.63", "N -3.03 2.15 -2.26", "Si 5.82 -3.52 -0.56", "N -4.82 4.48 -2.69", "N 3.94 -1.79 -2.32", "N 1.64 -3.38 -2.27", "N -2.92 4.68 -1.13", "N 4.00 -4.52 -3.70", "H -3.09 -1.07 -0.62"]}, "run_times": ["the ground state of a slab in VASP, in PBEsol and then r²SCAN and then HSE06, with its answer to a field (115 atoms): 568 s on 16 vCPUs (Intel Xeon).", "a core hole of a slab in VASP, in PBEsol and then r²SCAN and then HSE06, 15 runs (115 atoms): 659 to 1,100 s each on 16 vCPUs (AMD EPYC, Intel Xeon)."]}